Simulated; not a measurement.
{"material": "amorphous SiO₂/largely crystalline HfO₂ with an oxide layer of 75% Mo and 25% V", "family": "dipole layers between amorphous silica and largely crystalline hafnia", "design": {"dopant": "V", "codopant": "Mo", "share": 75}, "added_cations_1e14_per_cm2": {"Mo": 5.44, "V": 1.81}, "method": "Learned potentials made this structure. NEP89 quenched the two films, and PET-MAD relaxed them, and then, with every mass set to 25 u, melted the middle of the stack at 5000 K, held it at 3200 K for 4.5 ps, cooled it to 1400 K in 9 ps and then to 100 K, and relaxed it. r²SCAN at 500 eV (PAW, Γ point, dipole correction) then relaxed it for up to 12 steps, towards 0.12 eV/Å. Atoms tagged 0 stayed where the potentials put them, and those tagged 2 moved as one body. The undoped stacks' and crystalline oxides' values were calculated beforehand in the DFT code, with the same PAW files. A threshold shift is the vacuum step of a blank, which is the same stack with a layer of HfO₂, less this stack's.", "check_against_measurements": "This method missed its check: for six elements, differences between mean shifts were 0.32 V off, where 0.25 was allowed and predicting no change gives 0.44. That supports a large change's direction, and not its size. The other quantities are unchecked. No measured shift was compared for Mo. No measured shift was compared for V.", "limits": "There is no silicon channel, gate metal or fixed charge, and the layer was put at the interface by hand. The potentials have no explicit long-range electrostatics. PET-MAD's energies favour large dipoles more than r²SCAN's do, so it probably exaggerates differences between layers. The slab's free faces can set its gap. The melt's height is fixed by an assumed volume for each oxide, which the added thickness mostly repeats.", "note": "This is one small glass. Its step scatters from glass to glass by 0.6 to 1.2 V, depending on the layer, so only the mean of many is a prediction. A state's shares are as the DFT code divides it among the atoms, and another division would give other shares.", "zero_of_the_shifts": "The blank only adds HfO₂ to HfO₂, which should shift nothing, yet its vacuum step lies 0.26 ± 0.05 V from that of the stack with no layer, for an unknown cause. So the zero of these shifts is unsure by about that much, and those from the blank were mostly more negative than the measured ones. This layer's mean shift is negative from the blank and positive from the stack with no layer, so the calculation doesn't show which way it moves a threshold.", "threshold_shift_of_all_cells_V": {"mean": -0.216, "standard_error": 0.086, "cells": 121, "mean_from_the_stack_with_no_layer": 0.033}, "r2SCAN": {"vacuum_step_hafnia_less_silica_eV": -1.598, "slab_gap_eV": 1.776, "highest_filled_state_shares": {"O": 0.95, "Si": 0.05, "Hf": 0.0, "V": 0.0, "Mo": 0.0}, "lowest_empty_state_shares": {"O": 0.37, "Si": 0.01, "Hf": 0.01, "V": 0.06, "Mo": 0.56}, "threshold_shift_V": -0.077, "largest_force_left_eV_per_angstrom": 0.108, "dopants": {"Mo": {"effective_coordination_number": 4.27, "oxygen_bond_angstrom": 1.803, "share_of_its_oxygens_on_Si": 0.27, "share_of_its_oxygens_on_Hf": 0.42}, "V": {"effective_coordination_number": 3.65, "oxygen_bond_angstrom": 1.702, "share_of_its_oxygens_on_Si": 0.0, "share_of_its_oxygens_on_Hf": 0.62}}, "Si_O_Si_bridges": 44, "oxygens_on_one_Si": 9, "O_O_bonds": 0}, "structure_from_the_learned_potentials": {"cell_angstrom": [10.5, 10.5, 31.0], "elements": "O O O Si O O O Si Si Si O O O O Si O O O O O O O O O O Si Si O O O Si Si O Si O O Si O O O Si Si Si O Si O O Si O O O O O O O O Si O Si O O Si Si O Si O Si Si O Si O O O Hf O O Hf O O Hf O O O Hf O O Hf Hf Hf O O Hf Hf O O O Hf Hf O O O O O O O Hf O Hf Hf Hf O O O O O O O Hf O O Hf O O Hf O Hf O O O Hf Hf O Hf O O O O O O O O Hf Hf O O O O V O O O O O O Mo Mo O O O O O Mo O O Mo O Mo O O Mo O O O O V", "tags": "1001110110101101100000101001101011100010000010100111001000101100001101112212211111121222211122112122221221111212122211112211211111112121122221211111111111111111111111111111111", "positions_angstrom": [[6.634, 0.662, 11.709], [8.244, 7.063, 5.3], [1.873, 1.411, 7.119], [3.284, 3.527, 13.931], [0.296, 8.927, 16.502], [2.467, 6.177, 10.23], [1.326, 9.439, 7.388], [6.689, 6.461, 10.903], [9.812, 2.721, 9.712], [7.905, 9.722, 8.595], [7.194, 3.05, 12.305], [9.821, 8.393, 6.578], [7.403, 7.817, 11.335], [2.172, 3.317, 12.745], [4.308, 3.884, 6.508], [2.392, 0.993, 11.674], [6.098, 2.686, 9.904], [9.495, 9.501, 8.925], [7.973, 9.884, 5.385], [5.726, 4.216, 5.785], [7.394, 2.097, 5.652], [3.8, 10.243, 7.613], [5.921, 8.766, 17.109], [7.485, 3.846, 7.702], [7.412, 5.775, 9.604], [7.238, 3.66, 6.089], [0.405, 1.994, 6.868], [0.679, 2.729, 10.59], [6.532, 5.5, 12.245], [1.698, 5.361, 7.855], [4.455, 9.188, 13.319], [2.68, 9.256, 8.236], [4.058, 4.092, 10.605], [2.222, 9.914, 11.33], [8.602, 1.908, 10.405], [7.784, 0.582, 7.714], [1.443, 4.853, 6.325], [3.001, 4.612, 5.814], [4.829, 3.647, 13.441], [8.394, 4.509, 5.31], [8.338, 4.94, 8.559], [3.43, 1.327, 7.509], [1.965, 6.646, 8.794], [0.536, 7.417, 8.851], [7.074, 9.5, 11.575], [4.382, 4.26, 8.112], [9.421, 4.261, 9.538], [0.031, 8.687, 7.981], [7.431, 8.528, 7.557], [2.365, 9.666, 9.765], [3.364, 9.101, 12.1], [1.365, 7.018, 12.983], [0.649, 3.451, 6.232], [0.347, 5.81, 5.521], [7.032, 9.719, 9.906], [4.195, 2.248, 6.421], [9.213, 5.822, 5.836], [9.158, 5.789, 7.463], [6.359, 4.146, 13.107], [9.852, 1.128, 5.988], [4.154, 7.765, 14.124], [1.371, 2.206, 11.923], [8.248, 0.815, 6.161], [3.086, 7.684, 8.176], [8.273, 8.459, 6.142], [10.147, 2.132, 8.264], [3.87, 5.681, 10.836], [4.651, 3.218, 9.383], [3.798, 1.894, 8.981], [7.095, 2.03, 11.043], [0.675, 9.554, 11.776], [5.121, 6.595, 10.404], [9.087, 1.039, 23.424], [5.164, 9.876, 24.125], [0.702, 1.021, 16.411], [3.89, 2.733, 25.323], [5.363, 6.196, 23.812], [5.966, 0.669, 19.28], [9.414, 7.932, 22.918], [3.341, 4.735, 21.312], [7.876, 2.245, 20.628], [9.641, 7.815, 20.009], [6.892, 7.315, 19.453], [2.783, 7.758, 25.069], [3.061, 0.245, 20.325], [0.995, 4.409, 23.629], [5.257, 2.663, 23.782], [7.717, 0.996, 24.96], [0.326, 6.405, 23.612], [8.64, 9.847, 12.331], [4.42, 8.435, 19.355], [2.588, 0.546, 15.48], [2.543, 4.412, 24.932], [3.344, 9.713, 25.517], [8.842, 3.796, 23.082], [7.112, 6.942, 22.741], [10.425, 2.607, 23.889], [9.533, 9.774, 19.787], [5.962, 8.144, 24.614], [6.812, 5.984, 25.31], [3.749, 4.316, 23.287], [6.278, 4.382, 23.405], [4.243, 6.453, 17.591], [8.677, 9.517, 24.923], [1.089, 8.354, 24.159], [3.498, 4.544, 18.114], [10.382, 2.44, 19.388], [6.494, 0.625, 21.231], [9.291, 3.663, 21.043], [7.938, 7.618, 24.484], [7.145, 3.58, 17.814], [9.086, 2.666, 25.442], [5.436, 2.521, 21.488], [1.412, 2.742, 25.494], [1.514, 6.167, 25.373], [1.067, 0.75, 23.954], [4.755, 6.329, 21.679], [0.895, 6.6, 20.312], [4.885, 4.307, 16.411], [0.844, 0.022, 19.022], [10.174, 9.846, 23.361], [3.817, 7.786, 23.411], [7.575, 4.859, 20.522], [2.512, 9.465, 18.978], [6.101, 0.053, 25.7], [1.418, 1.424, 20.575], [7.973, 9.864, 20.968], [9.244, 10.385, 14.816], [2.134, 8.287, 20.688], [8.121, 6.766, 21.051], [6.258, 3.375, 19.856], [9.723, 6.491, 16.456], [7.849, 4.31, 24.808], [2.584, 3.018, 20.762], [6.38, 0.935, 23.396], [9.87, 5.751, 21.619], [6.778, 6.174, 16.926], [6.611, 2.748, 25.29], [9.242, 6.042, 24.82], [3.767, 0.937, 23.446], [3.968, 6.024, 25.331], [4.015, 8.123, 21.403], [2.642, 1.132, 25.093], [0.238, 2.514, 21.867], [2.06, 3.02, 17.863], [9.84, 3.492, 16.762], [5.806, 1.23, 16.592], [4.949, 1.066, 17.907], [3.678, 5.838, 12.432], [4.595, 2.685, 18.411], [3.037, 2.356, 15.006], [5.922, 9.129, 12.734], [5.331, 9.552, 21.975], [10.263, 4.972, 19.282], [2.755, 6.602, 13.823], [0.813, 6.944, 16.803], [3.418, 0.077, 17.368], [0.028, 1.585, 12.765], [2.408, 5.477, 19.589], [7.062, 4.295, 14.62], [1.309, 7.678, 18.442], [6.608, 4.522, 16.41], [2.013, 7.283, 15.51], [1.901, 6.142, 22.029], [5.595, 7.519, 18.187], [0.153, 10.334, 21.438], [0.375, 3.658, 18.081], [1.231, 10.153, 14.182], [2.793, 4.921, 14.659], [10.177, 10.349, 13.18], [1.515, 5.286, 17.219], [4.77, 4.732, 19.718], [4.043, 10.317, 14.376], [8.948, 10.376, 17.868], [9.971, 10.368, 16.485]]}, "structure_after_r2SCAN": {"cell_angstrom": [10.5, 10.5, 31.0], "elements": "O O O Si O O O Si Si Si O O O O Si O O O O O O O O O O Si Si O O O Si Si O Si O O Si O O O Si Si Si O Si O O Si O O O O O O O O Si O Si O O Si Si O Si O Si Si O Si O O O Hf O O Hf O O Hf O O O Hf O O Hf Hf Hf O O Hf Hf O O O Hf Hf O O O O O O O Hf O Hf Hf Hf O O O O O O O Hf O O Hf O O Hf O Hf O O O Hf Hf O Hf O O O O O O O O Hf Hf O O O O V O O O O O O Mo Mo O O O O O Mo O O Mo O Mo O O Mo O O O O V", "tags": "1001110110101101100000101001101011100010000010100111001000101100001101112212211111121222211122112122221221111212122211112211211111112121122221211111111111111111111111111111111", "positions_angstrom": [[6.605, 0.659, 11.664], [8.244, 7.063, 5.3], [1.873, 1.411, 7.119], [3.25, 3.523, 13.944], [0.326, 8.938, 16.518], [2.455, 6.178, 10.236], [1.326, 9.439, 7.388], [6.672, 6.442, 10.907], [9.808, 2.727, 9.708], [7.905, 9.722, 8.595], [7.169, 3.017, 12.357], [9.821, 8.393, 6.578], [7.357, 7.803, 11.372], [2.151, 3.32, 12.748], [4.308, 3.884, 6.508], [2.38, 1.005, 11.658], [6.091, 2.722, 9.924], [9.495, 9.501, 8.925], [7.973, 9.884, 5.385], [5.726, 4.216, 5.785], [7.394, 2.097, 5.652], [3.8, 10.243, 7.613], [5.776, 8.758, 17.148], [7.485, 3.846, 7.702], [7.412, 5.777, 9.606], [7.238, 3.66, 6.089], [0.405, 1.994, 6.868], [0.675, 2.741, 10.582], [6.516, 5.465, 12.24], [1.698, 5.361, 7.855], [4.441, 9.199, 13.348], [2.68, 9.256, 8.236], [4.019, 4.08, 10.606], [2.22, 9.924, 11.333], [8.59, 1.933, 10.414], [7.784, 0.582, 7.714], [1.443, 4.853, 6.325], [3.001, 4.612, 5.814], [4.796, 3.633, 13.45], [8.394, 4.509, 5.31], [8.338, 4.94, 8.559], [3.43, 1.327, 7.509], [1.965, 6.646, 8.794], [0.536, 7.417, 8.851], [7.051, 9.496, 11.579], [4.382, 4.26, 8.112], [9.421, 4.268, 9.536], [0.031, 8.687, 7.981], [7.431, 8.528, 7.557], [2.368, 9.664, 9.77], [3.358, 9.126, 12.12], [1.376, 7.019, 12.971], [0.649, 3.451, 6.232], [0.347, 5.81, 5.521], [7.03, 9.68, 9.902], [4.195, 2.248, 6.421], [9.213, 5.822, 5.836], [9.158, 5.789, 7.463], [6.33, 4.132, 13.132], [9.852, 1.128, 5.988], [4.15, 7.768, 14.138], [1.352, 2.211, 11.917], [8.248, 0.815, 6.161], [3.086, 7.684, 8.176], [8.273, 8.459, 6.142], [10.147, 2.132, 8.264], [3.851, 5.669, 10.843], [4.639, 3.222, 9.387], [3.798, 1.894, 8.981], [7.083, 2.044, 11.053], [0.678, 9.559, 11.787], [5.106, 6.571, 10.401], [8.914, 1.031, 23.456], [4.99, 9.868, 24.156], [0.639, 1.036, 16.44], [3.716, 2.725, 25.354], [5.189, 6.188, 23.844], [5.83, 0.64, 19.312], [9.24, 7.922, 22.937], [3.194, 4.719, 21.339], [7.72, 2.237, 20.664], [9.498, 7.817, 20.038], [6.744, 7.334, 19.502], [2.61, 7.751, 25.1], [2.907, 0.225, 20.353], [0.822, 4.401, 23.661], [5.083, 2.655, 23.814], [7.544, 0.988, 24.992], [0.152, 6.397, 23.644], [8.617, 9.858, 12.327], [4.253, 8.412, 19.382], [2.528, 0.537, 15.486], [2.37, 4.404, 24.963], [3.171, 9.706, 25.549], [8.668, 3.784, 23.107], [6.957, 6.909, 22.776], [10.251, 2.599, 23.92], [9.364, 9.77, 19.805], [5.789, 8.136, 24.645], [6.638, 5.976, 25.341], [3.576, 4.308, 23.318], [6.104, 4.374, 23.437], [4.123, 6.432, 17.617], [8.504, 9.509, 24.954], [0.915, 8.346, 24.191], [3.384, 4.528, 18.145], [10.209, 2.408, 19.411], [6.312, 0.608, 21.275], [9.128, 3.652, 21.092], [7.765, 7.61, 24.515], [7.042, 3.555, 17.858], [8.912, 2.658, 25.473], [5.285, 2.506, 21.509], [1.239, 2.734, 25.526], [1.34, 6.159, 25.405], [0.894, 0.742, 23.985], [4.596, 6.332, 21.704], [0.756, 6.589, 20.329], [4.809, 4.296, 16.463], [0.694, 0.014, 19.06], [10.001, 9.838, 23.392], [3.643, 7.778, 23.442], [7.437, 4.856, 20.534], [2.349, 9.461, 18.996], [5.927, 0.045, 25.731], [1.255, 1.408, 20.616], [7.807, 9.861, 20.994], [9.238, 10.362, 14.815], [1.964, 8.285, 20.704], [7.98, 6.768, 21.091], [6.136, 3.364, 19.882], [9.692, 6.517, 16.352], [7.676, 4.302, 24.839], [2.412, 3.006, 20.798], [6.207, 0.927, 23.427], [9.715, 5.733, 21.64], [6.667, 6.161, 17.005], [6.437, 2.74, 25.322], [9.068, 6.034, 24.851], [3.593, 0.929, 23.478], [3.795, 6.016, 25.363], [3.835, 8.11, 21.436], [2.469, 1.124, 25.124], [0.078, 2.505, 21.901], [1.936, 3.018, 17.922], [9.741, 3.519, 16.783], [5.693, 1.216, 16.634], [4.822, 1.047, 17.941], [3.685, 5.833, 12.44], [4.469, 2.668, 18.449], [2.994, 2.349, 15.017], [5.911, 9.164, 12.767], [5.163, 9.532, 22.007], [10.145, 4.98, 19.272], [2.754, 6.602, 13.825], [0.775, 6.916, 16.784], [3.299, 0.063, 17.401], [0.018, 1.594, 12.76], [2.272, 5.456, 19.619], [6.992, 4.326, 14.66], [1.188, 7.642, 18.453], [6.528, 4.516, 16.456], [1.98, 7.278, 15.505], [1.746, 6.14, 22.056], [5.455, 7.513, 18.228], [-0.025, 10.326, 21.467], [0.243, 3.63, 18.134], [1.212, 10.175, 14.185], [2.776, 4.921, 14.666], [10.157, 10.354, 13.163], [1.431, 5.265, 17.218], [4.635, 4.712, 19.758], [4.013, 10.306, 14.425], [8.868, 10.32, 17.838], [9.943, 10.346, 16.489]]}, "run_times": ["melt and quench of 2 cells with the learned potential PET-MAD, 64 runs (175 atoms): 3,344 to 6,126 s each on 4 vCPUs (AMD EPYC, Intel Xeon).", "r²SCAN relaxation, 128 runs (175 atoms): 108 to 1,922 s each on 16 vCPUs (AMD EPYC, Intel Xeon).", "HSE06 single point, 3 runs (175 atoms): 608 to 1,364 s each on 16 vCPUs (AMD EPYC, Intel Xeon)."]}